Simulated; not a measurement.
{"formula": "La2FeO5", "space_group": "Pnma", "property": "Bader charges", "method": {"name": "r²SCAN+U (U = 2.5 eV on Fe), with Bader's analysis of the density", "program": "our DFT code", "known_error": "In our tests on over 100 crystals, our DFT code's and VASP's mean charges of an element differed by 0.01 e in the median, and by about 0.3 e at most, in perchlorates, where our DFT code's match a calculation with all the electrons."}, "notes": ["Sites are numbered by element in the order of the structure's list, and are given only where an element's atoms differ by 0.05 e or more.", "A Bader charge is not an oxidation state: in a salt it's usually smaller, and in an alloy it also counts how the atoms share the space.", "Our own script averages the atoms' charges, and gives any maximum of the density on a bond between two like atoms of a non-metal or metalloid to those atoms.", "Electrons between the atoms, as in an electride, count as an atom's unless the density has a maximum there.", "The remaining notes are on the crystal's structure and ground state.", "r²SCAN+U can choose the wrong magnetic order, or give one to a crystal that really has none."], "caution": "The crystal's structure or ground state is in some doubt; see the notes after the results.", "values": {"mean_charges_e": {"La": 2.17, "Fe": 1.87, "O": -1.24}, "charges_of_unlike_sites_e": {"O1": -1.25, "O2": -1.19, "O3": -1.2, "O4": -1.21, "O5": -1.37}, "mean_basin_volumes_Å3": {"La": 18.7, "Fe": 8.4, "O": 14.9}}, "structure": {"cell": {"a": 10.971, "b": 3.94, "c": 11.225}, "sites": [["La", "4c", 0.0762, 0.25, 0.2113], ["La", "4c", 0.1372, 0.25, 0.5644], ["Fe", "4c", 0.2121, 0.25, 0.8651], ["O", "4c", 0.0549, 0.25, 0.8077], ["O", "4c", 0.2106, 0.25, 0.0251], ["O", "4c", 0.245, 0.25, 0.3694], ["O", "4c", 0.2932, 0.25, 0.7235], ["O", "4c", 0.4817, 0.25, 0.0979]], "relaxed_in": "r²SCAN+U (U = 2.5 eV on Fe)", "starting_structure": "a calculated one from the Alexandria database"}, "ground_state": {"method": "r²SCAN+U", "program": "our DFT code", "energy_above_hull_meV_per_atom": 82, "magnetic_order": "ferromagnetic", "kind_of_order_is_decided_in_this_method": false}, "notes_on_the_results": {"notes": ["The remaining notes are on the crystal's structure and ground state.", "The magnetic order is undecided, since the lowest states are too close to rank with confidence.", "The ground state's Fermi level lies about 1.7 eV below a gap of about 0.6 eV, with 4 holes between them for every 32 atoms.", "The crystal comes out as a metal with its U, which suits insulators: a U favours moments, and an order of charges or orbitals that would open a gap can be missed."]}, "run_times": {"this_property": ["Our DFT code, r²SCAN+U single point with Bader charges (32 atoms, 216 k-points, spin-polarised): 1.9 min on 16 vCPUs (AMD EPYC)."]}}